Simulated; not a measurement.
{"formula": "CaBi2", "space_group": "Cmcm", "property": "phonon-limited electrical resistivity", "method": {"name": "Harmonic phonons and their coupling to the electrons by linear response in PBEsol, with spin–orbit coupling, and then the Boltzmann equation, whose result our own script scales to the converged plasma energy", "program": "dft", "known_error": "In our tests on 16 heavy metals it gave 0.6 to 1.3 times the measured resistivities, and typically 0.85 times."}, "notes": ["The mesh of phonons stands for a supercell 14 Å wide. The electrons' smearing of 0.4 eV, with which the phonons were calculated, can hide a weak charge-density wave. For the sums over the Fermi surface, the phonons and their coupling were interpolated onto a much denser mesh.", "The resistivity that is given without an axis is the inverse of the conductivity's mean over directions, the mean free path is a mean too, and the plasma energy a root mean square.", "In our tests on 19 superconductors, which were without spin–orbit coupling, λ in PBEsol missed the value inferred from experiment by a factor of 1.4 on average.", "It's in PBEsol since the DFT code's linear response in r²SCAN doesn't take spin–orbit coupling."], "caution": "Some of these results are doubtful; see the notes after them.", "values": {"resistivity_300K_microohm_cm": 57, "resistivity_by_axis_300K_microohm_cm": {"a": 43, "b": 140, "c": 46}, "resistivity_rise_300K_percent_per_K": 0.34, "resistivity_77K_microohm_cm": 13, "resistivity_of_8nm_wire_along_best_of_three_axes_300K_microohm_cm": 69, "current_weighted_mean_free_path_300K_nm": 5.7, "drude_lifetime_300K_fs": 7.7, "electronic_thermal_conductivity_by_wiedemann_franz_300K_W_per_m_K": 13, "plasma_energy_eV": 3.3, "plasma_energy_by_axis_eV": {"a": 3.9, "b": 2.0, "c": 3.7}, "root_mean_square_fermi_speed_1e6_m_per_s": 0.56, "states_of_both_spins_at_fermi_level_per_eV_per_atom": 0.4, "electron_phonon_coupling_lambda": 0.54, "transport_electron_phonon_coupling": 0.57, "phonon_energy_below_which_half_of_the_transport_coupling_lies_meV": 7.6, "phonon_energy_below_which_half_of_the_resistivity_at_77K_lies_meV": 7.3}, "measured": ["Measured: electron–phonon coupling constant 0.59 (orthorhombic ZrSi2 type, single crystal, by McMillan's formula, specific heat with McMillan formula).", "Measured: resistivity 47.34 μΩ cm (single crystal, 300 K, PPMS)."], "structure": {"cell": {"a": 4.734, "b": 17.195, "c": 4.503}, "sites": [["Ca", "4c", 0, 0.1003, 0.25], ["Bi", "4c", 0, 0.4359, 0.25], ["Bi", "4c", 0, 0.7418, 0.25]], "relaxed_in": "r²SCAN+rVV10", "starting_structure": "a measured one from the Crystallography Open Database"}, "ground_state": {"method": "r²SCAN+rVV10", "program": "dft", "energy_above_hull_meV_per_atom": 0, "magnetic_order": "none"}, "notes_on_the_results": {"notes": ["The values aren't for the structure given, but for the one to which it relaxes again in PBEsol without dispersion forces or spin–orbit coupling, where its volume is 2.4% smaller and its cell's proportions change by 2%.", "The density of states is averaged over much less than 0.1 eV, and a mean over that range differs from it.", "In μΩ cm, the resistivity is 1207 times the transport coupling, λ_tr, over the square of the plasma energy in eV, times 0.99 for how fully 300 K excites the phonons, and times 0.92 for the rest: the current favours the states that scatter least, and the bands change within kT of the Fermi level. The rise with temperature and the value at 77 K are by Ziman's formula, which at 77 K lay 10 to 80% above the full Boltzmann equation in our tests.", "The wire is a square one along a, the best of three directions at right angles, whose walls scatter every electron diffusely. Wires in other directions may differ: in our two tests on cubic metals, they gave up to 7% more in NiAl, and about twice as much in ReO₃.", "The mean free path isn't scaled to the converged plasma energy, and its convergence with the mesh for the Fermi surface wasn't checked. With an eighth of the points on the mesh for the Fermi surface, the resistivity comes out 13% lower, and changes by up to 14% along single directions, and the wire's differs by 9%. That is usually mostly the coarser mesh's own error, and no error bar. The density of states on the mesh for the Fermi surface is 4% below the converged one, so λ is probably about as much too low. The figure that is given for the states at the Fermi level is the converged one, and not the mesh's. The phonons' own mesh wasn't refined. The phonons were calculated directly at none of the wavevectors that would double the primitive cell, so an instability there could be missed.", "The remaining notes are on the crystal's structure and ground state.", "An estimate puts this formula's other structure higher. It rests on a stored DFT result in the DFT code's r²SCAN, shifted by a fit to the scale of the DFT code's r²SCAN+rVV10. Only the shift depends on a structure that a learned potential relaxed."]}, "run_times": {"this_property": ["PBEsol single point, 2 runs (6 atoms): 5 s (48 k-points) and 12 s (512 k-points) on 4 vCPUs (AMD EPYC).", "PBEsol relaxation (6 atoms, 224 k-points, 5 steps): 20 s on 4 vCPUs (AMD EPYC).", "PBEsol relaxation (6 atoms, 512 k-points, 5 steps): 13 s on 16 vCPUs (AMD EPYC).", "PBEsol+SOC DFPT electron–phonon coupling with its ground state, Boltzmann resistivity and Eliashberg equations (6 atoms, 120 k-points, 15-point q-mesh, 3,240-point fine k- and q-mesh): 56 min on 60 vCPUs (AMD EPYC).", "Together these used 56 vCPU-hours."]}}